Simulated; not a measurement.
{"formula": "Sn6SiO8", "space_group": "F-43m", "property": "quasiparticle band gap", "method": {"name": "G₀W₀ from r²SCAN, without phonons or spin–orbit coupling, but for the values that name the coupling", "program": "dft", "known_error": "In our tests on 25 oxides such as SnO₂, CaO and LaAlO₃, G₀W₀ from r²SCAN missed 12 measured band gaps by 0.4 eV on average, either way, and lay 0.3 above 13 edges of absorption."}, "notes": ["Those differ slightly, which adds to the error of any difference between the runs, and can by itself fail a check.", "For the gap with spin–orbit coupling, each band edge is moved as the coupling moves it in r²SCAN.", "Excitons absorb light below this gap: by some tens of meV in a covalent semiconductor, by up to several tenths of an eV in an oxide, and by 1 to 4 eV where molecular ions or separate groups, such as NO₂⁻ or VO₄³⁻, hold them.", "The DFT code gives the quasiparticle levels, and our own scripts extrapolate them in plane waves and k-points and interpolate them onto a denser mesh of k-points."], "caution": "The crystal's structure or ground state is in some doubt; see the notes after the results.", "values": {"band_gap_eV": 2.87, "gap_type": "indirect", "valence_top_at": "X", "conduction_bottom_at": "L", "least_direct_gap_eV": 3.2, "least_direct_gap_at": "L", "numerical_error_eV": 0.08, "quasiparticle_weight_at_valence_top": 0.78, "quasiparticle_weight_at_conduction_bottom": 0.81, "gap_between_the_same_states_in_r²SCAN_eV": 1.75, "gap_between_the_same_states_with_bare_exchange_eV": 7.3, "band_gap_with_spin_orbit_eV": 2.86, "least_direct_gap_with_spin_orbit_eV": 3.17}, "structure": {"cell": {"a": 10.358}, "sites": [["Sn", "24f", 0.2411, 0, 0], ["Si", "4c", 0.25, 0.25, 0.25], ["O", "16e", 0.1579, 0.1579, 0.1579], ["O", "16e", 0.8964, 0.8964, 0.8964]], "relaxed_in": "r²SCAN", "starting_structure": "a calculated one from the Open Quantum Materials Database"}, "ground_state": {"method": "r²SCAN", "program": "dft", "energy_above_hull_meV_per_atom": 54, "band_gap_eV": 1.75, "band_gap_with_spin_orbit_eV": 1.74, "magnetic_order": "none"}, "notes_on_the_results": {"notes": ["On 32 k-points, with the screening and the empty bands cut off at 100 eV, G₀W₀'s gap is an unconverged 2.55 eV. Extrapolating the mesh, from 16 and 32 points, changes that by 0.00 eV. Extrapolating the basis, by runs with harder PAW files and cutoffs of up to 260 eV on a coarser mesh, and by a remainder that is fitted to higher cutoffs in small cells, changes it by +0.31 eV. The numerical error is about ±0.08 eV, mostly from the basis.", "Spin–orbit coupling changes r²SCAN's gap by under 0.02 eV.", "The remaining notes are on the crystal's structure and ground state.", "Another structure of this formula, a measured one (COD 9010609) in space group P6_3mc, lies 9 meV per atom below the crystal."]}, "run_times": {"this_property": ["G₀W₀@r²SCAN quasiparticle energies with their ground state, 4 runs (15 atoms, 699 bands, 100 eV screening cutoff): from 14 s (4 k-points) to 48 s (32 k-points) on 4 vCPUs (AMD EPYC), summing to 1.8 min.", "G₀W₀@r²SCAN quasiparticle energies with their ground state, 2 runs (15 atoms, 4 k-points): 1.8 min (771 bands, 105 eV screening cutoff) and 6.0 min (1,429 bands, 165 eV screening cutoff) on 4 vCPUs (AMD EPYC).", "G₀W₀@r²SCAN quasiparticle energies with their ground state (15 atoms, 4 k-points, 2,737 bands, 260 eV screening cutoff): 6.2 min on 16 vCPUs (AMD EPYC).", "r²SCAN single point with band energies, 2 runs (15 atoms, 4×4×4 k-mesh, bands at 1 k-point): 11 s each on 4 vCPUs (AMD EPYC).", "r²SCAN+SOC single point with band energies (15 atoms, 4×4×4 k-mesh, with a search for the band edges over many further k-points): 19 s on 16 vCPUs (AMD EPYC).", "Together these used 2.4 vCPU-hours."]}}